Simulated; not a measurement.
{"formula": "MgZnNiF6", "space_group": "P-31c", "property": "infrared spectrum", "method": {"name": "r²SCAN+U (U = 2.4 eV on Ni), from the harmonic vibrations at Γ and the Born charges, with those charges from Berry phases, and with the electronic permittivity in HSE06", "program": "dft", "known_error": "In our tests of r²SCAN on 200 measured infrared and Raman lines of 41 crystals, half of the frequencies were within 1.6% and nine in ten within 7%, soft ones worst, but no intensity was compared with a measurement; none of those tests was on a magnet."}, "notes": ["In our tests HSE06's electronic permittivity was 5% below the measured one in MnO, and 7 to 25% below PBEsol+U's in four oxides.", "By symmetry, the optical modes are 3A1g + 8Eg, seen in Raman spectra alone; 5A2u + 9Eu, seen in infrared spectra alone; and 4A1u + 5A2g, seen in neither.", "Only a few kinds of bond are examined in naming a mode's motion, so it may also stretch others.", "The lines are at their harmonic, transverse frequencies. Stability away from Γ wasn't calculated. Intensities are areas, averaged over directions and for a mole of the formula as it's written. A relative one has the largest as 100, and is null where symmetry forbids the line. Brackets give the direction of the field that is absorbed. Only the main shares of the kinetic energy are given.", "The remaining notes are on the crystal's structure and ground state.", "In our tests on five chlorides and bromides, the gap in r²SCAN with a U was up to 1.5 eV too narrow. We have tested no fluoride, whose gap may be several eV too narrow.", "r²SCAN+U can choose the wrong magnetic order, or give one to a crystal that really has none."], "values": {"infrared_active_lines": 14, "strongest_line_cm-1": 403, "its_intensity_km_per_mol": 853, "total_intensity_km_per_mol": 2160, "highest_polar_longitudinal_frequency_cm-1": 569, "lines": [{"frequency_cm-1": 99, "symmetry": "A2g", "relative_intensity": null, "raman_active": false, "kinetic_energy": "Zn 74%, F 16%"}, {"frequency_cm-1": 121, "symmetry": "Eg", "relative_intensity": null, "raman_active": true, "kinetic_energy": "Zn 45%, F 44%"}, {"frequency_cm-1": 135, "symmetry": "A2u (∥ c)", "relative_intensity": 3, "raman_active": false, "kinetic_energy": "Zn 56%, F 25%, Mg 19%"}, {"frequency_cm-1": 143, "symmetry": "Eu (⊥ c)", "relative_intensity": 0, "raman_active": false, "kinetic_energy": "F 71%, Ni 29%"}, {"frequency_cm-1": 173, "symmetry": "A2g", "relative_intensity": null, "raman_active": false, "kinetic_energy": "F 66%, Mg 30%"}, {"frequency_cm-1": 183, "symmetry": "A2u (∥ c)", "relative_intensity": 11, "raman_active": false, "kinetic_energy": "F 59%, Ni 35%"}, {"frequency_cm-1": 195, "symmetry": "Eg", "relative_intensity": null, "raman_active": true, "kinetic_energy": "F 92%"}, {"frequency_cm-1": 195, "symmetry": "Eu (⊥ c)", "relative_intensity": 4, "raman_active": false, "kinetic_energy": "F 40%, Ni 38%, Zn 21%"}, {"frequency_cm-1": 209, "symmetry": "A1u", "relative_intensity": null, "raman_active": false, "kinetic_energy": "Ni 83%, F 17%"}, {"frequency_cm-1": 224, "symmetry": "Eu (⊥ c)", "relative_intensity": 12, "raman_active": false, "kinetic_energy": "F 53%, Zn 28%, Ni 17%"}, {"frequency_cm-1": 241, "symmetry": "Eg", "relative_intensity": null, "raman_active": true, "kinetic_energy": "F 75%, Zn 24%"}, {"frequency_cm-1": 249, "symmetry": "Eu (⊥ c)", "relative_intensity": 20, "raman_active": false, "kinetic_energy": "Ni 52%, F 44%"}, {"frequency_cm-1": 274, "symmetry": "A1u", "relative_intensity": null, "raman_active": false, "kinetic_energy": "F 96%"}, {"frequency_cm-1": 293, "symmetry": "Eg", "relative_intensity": null, "raman_active": true, "kinetic_energy": "F 91%", "motion": "stretches Zn–F"}, {"frequency_cm-1": 294, "symmetry": "Eu (⊥ c)", "relative_intensity": 0, "raman_active": false, "kinetic_energy": "F 77%"}, {"frequency_cm-1": 300, "symmetry": "A2u (∥ c)", "relative_intensity": 0, "raman_active": false, "kinetic_energy": "Ni 38%, Mg 28%, F 26%"}, {"frequency_cm-1": 302, "symmetry": "A2g", "relative_intensity": null, "raman_active": false, "kinetic_energy": "F 76%, Mg 15%"}, {"frequency_cm-1": 304, "symmetry": "A1g", "relative_intensity": null, "raman_active": true, "kinetic_energy": "F 100%"}, {"frequency_cm-1": 312, "symmetry": "Eg", "relative_intensity": null, "raman_active": true, "kinetic_energy": "F 67%, Mg 23%"}, {"frequency_cm-1": 326, "symmetry": "Eu (⊥ c)", "relative_intensity": 17, "raman_active": false, "kinetic_energy": "F 50%, Ni 23%, Zn 16%"}, {"frequency_cm-1": 331, "symmetry": "Eg", "relative_intensity": null, "raman_active": true, "kinetic_energy": "F 95%"}, {"frequency_cm-1": 355, "symmetry": "A2g", "relative_intensity": null, "raman_active": false, "kinetic_energy": "F 78%", "motion": "stretches Zn–F"}, {"frequency_cm-1": 356, "symmetry": "A2u (∥ c)", "relative_intensity": 22, "raman_active": false, "kinetic_energy": "F 89%", "motion": "stretches Zn–F"}, {"frequency_cm-1": 363, "symmetry": "Eu (⊥ c)", "relative_intensity": 0, "raman_active": false, "kinetic_energy": "F 87%"}, {"frequency_cm-1": 385, "symmetry": "A1g", "relative_intensity": null, "raman_active": true, "kinetic_energy": "F 100%"}, {"frequency_cm-1": 389, "symmetry": "Eg", "relative_intensity": null, "raman_active": true, "kinetic_energy": "F 84%", "motion": "stretches Zn–F"}, {"frequency_cm-1": 403, "symmetry": "Eu (⊥ c)", "relative_intensity": 100, "raman_active": false, "kinetic_energy": "F 67%, Mg 26%"}, {"frequency_cm-1": 408, "symmetry": "A1u", "relative_intensity": null, "raman_active": false, "kinetic_energy": "F 100%"}, {"frequency_cm-1": 418, "symmetry": "A2u (∥ c)", "relative_intensity": 43, "raman_active": false, "kinetic_energy": "F 58%, Mg 41%", "motion": "stretches Mg–F"}, {"frequency_cm-1": 456, "symmetry": "Eg", "relative_intensity": null, "raman_active": true, "kinetic_energy": "F 51%, Mg 48%", "motion": "stretches Mg–F"}, {"frequency_cm-1": 473, "symmetry": "Eu (⊥ c)", "relative_intensity": 20, "raman_active": false, "kinetic_energy": "F 67%, Mg 30%", "motion": "stretches Mg–F"}, {"frequency_cm-1": 493, "symmetry": "A1u", "relative_intensity": null, "raman_active": false, "kinetic_energy": "F 87%"}, {"frequency_cm-1": 497, "symmetry": "A1g", "relative_intensity": null, "raman_active": true, "kinetic_energy": "F 100%"}, {"frequency_cm-1": 544, "symmetry": "A2g", "relative_intensity": null, "raman_active": false, "kinetic_energy": "F 63%, Mg 30%", "motion": "stretches Mg–F"}]}, "structure": {"cell": {"a": 5.09, "c": 8.765}, "sites": [["Mg", "2c", "1/3", "2/3", 0.25], ["Zn", "2d", "2/3", "1/3", 0.25], ["Ni", "2b", 0, 0, 0], ["F", "12i", 0.0068, 0.3361, 0.1286]], "relaxed_in": "r²SCAN+U (U = 2.4 eV on Ni)", "starting_structure": "a calculated one from the Alexandria database"}, "ground_state": {"method": "r²SCAN+U", "program": "dft", "energy_above_hull_meV_per_atom": 41, "magnetic_order": "antiferromagnetic"}, "notes_on_the_results": {"notes": ["The Born charges, as means over directions and each element's atoms, are 2.06 for Mg, 2.25 for Zn, 2.19 for Ni and −1.08 for F. A line's dipole needn't follow from the mean Born charges, since their principal values run from −1.52 to −0.71 for F."]}, "run_times": {"this_property": ["r²SCAN+U finite-difference Γ-point phonons with their ground state (18 atoms, 48 k-points, spin-polarised): 2.1 min on 16 vCPUs (Intel Xeon).", "r²SCAN+U single point with Berry-phase polarisation (18 atoms, 75 k-points, spin-polarised): 17 s on 4 vCPUs (Intel Xeon).", "r²SCAN+U single point with Berry-phase polarisation, 9 runs (18 atoms, 75 k-points, spin-polarised): 11 to 50 s each on 16 vCPUs, summing to 4.0 min.", "HSE06 single point (18 atoms, 18 k-points, spin-polarised): 62 s on 16 vCPUs (Intel Xeon).", "HSE06 DFPT permittivity and Born charges with their ground state (18 atoms, 18 k-points, further k-points of its own for the field's response, spin-polarised): 2.4 min on 16 vCPUs (AMD EPYC).", "Together these used 2.5 vCPU-hours."]}}